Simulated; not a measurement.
{"formula": "K3Y2InS6", "space_group": "C2/m", "property": "band gap", "method": {"name": "HSE06, without phonons or spin–orbit coupling, but for the values that name the coupling", "program": "dft", "known_error": "In our tests on 150 semiconductors to which it gave 1 to 4 eV, HSE06 missed the measured gap by 0.3 eV on average, and was up to about 1 eV too narrow in ionic ones."}, "notes": ["HSE06's band edges were sought on its k-mesh, at points where the ground state's bands lie at or near their edges, and where its own levels pointed to a narrower gap. So a place that symmetry doesn't fix is usually taken from those bands, and is only rough.", "Coordinates of k are in the reciprocal axes of the conventional cell."], "structure": {"cell": {"a": 6.89, "b": 11.935, "c": 7.635, "beta": 107.52}, "sites": [["K", "2a", 0, 0, 0], ["K", "4g", 0, 0.3324, 0], ["Y", "4h", 0, 0.1665, 0.5], ["In", "2d", 0, 0.5, 0.5], ["S", "4i", 0.2422, 0, 0.703], ["S", "8j", 0.2304, 0.3372, 0.7027]], "relaxed_in": "r²SCAN+rVV10", "starting_structure": "a calculated one from the Alexandria database"}, "values": {"band_gap_eV": 2.99, "gap_type": "indirect", "valence_top_at": "Γ", "conduction_bottom_at": "near k = (0.33, 1, −0.33)", "least_direct_gap_eV": 3.2, "least_direct_gap_at": "Γ", "band_gap_with_spin_orbit_eV": 2.96}, "ground_state": {"method": "r²SCAN+rVV10", "program": "dft", "energy_above_hull_meV_per_atom": 27, "band_gap_eV": 2.4, "magnetic_order": "none"}, "notes_on_the_results": {"notes": ["The gap with spin–orbit coupling is HSE06's, less the 0.03 eV that the coupling takes from the gap in r²SCAN on this structure."]}, "run_times": {"this_property": ["HSE06 single point with band energies (12 atoms, 36 k-points, bands at 4 k-points): 12 s on 16 vCPUs (Intel Xeon).", "r²SCAN single point (12 atoms, 40 k-points): 11 s on 4 vCPUs (Intel Xeon).", "r²SCAN single point (12 atoms, 180 k-points): 4 s on 16 vCPUs (AMD EPYC).", "r²SCAN single point with band energies (12 atoms, 40 k-points, bands at 77 k-points): 4 s on 16 vCPUs (AMD EPYC).", "r²SCAN single point with band energies (12 atoms, 40 k-points, bands at 15 k-points): 11 s on 4 vCPUs (Intel Xeon).", "r²SCAN+SOC single point with band energies (12 atoms, 40 k-points, with a search for the band edges over many further k-points): 14 s on 16 vCPUs (Intel Xeon).", "Together these used 11 vCPU-minutes.", "Of these, the runs added for a study of the band edges with spin–orbit coupling (methods run: r²SCAN, r²SCAN+SOC) used 7.3 vCPU-minutes.", "A calculation may also rest on runs that weren't added for it."]}}